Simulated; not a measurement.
{"fragment": "Mo(NH)F4", "formula": "MoHNF4", "face": "β-Mo₂N(001)", "about": "Part of a network of reactions for the thermal atomic layer deposition of Mo2N on itself. The slab was cut from the crystal at rev-vdW-DF2's lattice (a = 4.244, c = 7.987 Å), and is 10.3 Å thick, with its lowest 67% of atoms held and Mo and N outermost. In rev-vdW-DF2 it had the lowest surface energy of 12 endings with the film's own formula, of 8 low-index faces that aren't polar, each in its smallest cell. In rev-vdW-DF2's tests of this slab with Cl, CO and an adatom, a finer k-mesh than the energies' moved an energy of adsorption by up to 0.03 eV (1.3%), a wider cell (where the site was the same) by 0.01 eV (0.4%), and more held layers by 0.01 eV (0.6%), where the percentages are of those energies' mean size. In rev-vdW-DF2 3.5% of the bulk crystal's phonon modes are imaginary, down to 125i cm⁻¹, so it may distort, though this slab didn't. By that functional's static energies this ending would take up more N wherever the film is stable, so a lone fragment here binds to a face that would probably be partly covered. Vibrations are taken on a rigid slab, so by the reduced mass the stretch of a bond to one of its N, other than H's, can be a quarter or more too low. The film is taken to be this form of the crystal, though it may grow in another, or be amorphous.", "method": "Plane-wave PAW DFT. rev-vdW-DF2 made the structures and vibrations, from starts that learned potentials proposed, and r²SCAN+rVV10, optB88-vdW and RPBE are single points on those structures. optB88-vdW is close kin to rev-vdW-DF2, so their agreement shows little, and RPBE has no dispersion, so it binds large fragments too weakly. A star marks what is adsorbed. Each fragment is alone in its cell on a clean face, where a film that grows is crowded and rough. Energies are electronic, with no zero-point energy unless they say so. The slab is Mo72N36, with its lowest 72 atoms held, in a cell of 1.08 nm² by 27.5 Å, with a dipole correction. Its k-mesh is 2×2 shifted for structures and 3×3 shifted for energies, which are extrapolated from a Gaussian smearing of 0.2 eV. Each energy had a search for lower electronic states. rev-vdW-DF2's also tested for a magnet, and the other methods have spin only where it found one. Free molecules and solids were relaxed in rev-vdW-DF2 too, in cells and meshes of their own, and each method has one cutoff for them and the slab. Atoms count as bonded within 1.22 times the sum of their covalent radii plus 0.1 Å, and hollows of different stacking aren't told apart. Wavenumbers are with the slab held still, so by the reduced mass the stretch of a bond to one of its atoms is too low, by up to about half where that atom is much the lighter.", "search": "The learned potential PET-MAD relaxed 112 starts, which were made by docking it at random sites. It then tried 96 changes to the lowest. Another learned potential relaxed 144 more starts. DFT relaxed 2 of the proposed structures.", "known_errors": ["Against 9 binding energies of H, O and small molecules on Ru, Rh and Ir, derived from measurements, the mean absolute error was 0.33 eV (29% of the mean size) in rev-vdW-DF2, 0.49 (43%) in r²SCAN+rVV10, 0.33 (29%) in optB88-vdW and 0.29 (25%) in RPBE. In rev-vdW-DF2, all of them were too strong. RPBE's error is mostly that of NH₃ and two alkanes, which it binds too weakly or not at all. In rev-vdW-DF2, 7 differences between them of over 0.2 eV (0.61 on average) were 25% off, and 100% had the right sign. So rev-vdW-DF2 missed our pass mark (0.2 eV and 25%, with differences under 50% off and 85% right in sign). Trends between faces are barely tested. No measured case had a halogen, a precursor or a large ligand, or was on Mo or a compound.", "In all 26 whole reactions that were checked against tabulated enthalpies (of metal halides, carbonyls and RuO₄), all four methods put the way from the gaseous precursor to the film too far uphill, by a mean 1.6 to 1.9 eV a molecule (47% to 57% of the mean size). Their spread doesn't show this error, and how it's shared among the steps is unknown.", "A random 75 early fragments were searched again, about three times as hard and from another seed. In rev-vdW-DF2 that found a state over 0.1 eV lower (3% of a mean formation energy) in 6 of them, by at most 0.8 eV. The larger ones among them had had about 50 to 65 starts on PET-MAD, where later ones have 112."], "first_starts_that_became_something_else_on_PET-MAD": {"Mo(NH)F3* + F*": 13, "Mo(NH)F2* + 2 F*": 12, "MoNF4* + H*": 1, "MoF4* + NH*": 1, "others": 1}, "formation_energy_eV": {"reaction": "Mo(solid) + 4 HF(g) + NH3(g) → Mo(NH)F4* + 3 H2(g)", "rev-vdW-DF2": -5.75, "r²SCAN+rVV10": -6.43, "optB88-vdW": -6.18, "RPBE": -4.12, "range": "2.31 eV, 41% of their mean size (0.68 eV without RPBE)", "signs": "agree"}, "in_rev-vdW-DF2": {"bonded": "Mo to 4 Mo; F to 1 Mo (×3); N to 1 Mo", "bonds_to_the_slab_Å": {"Mo1–Mo(s)": [2.82, 2.82, 2.83, 2.93], "F2–Mo(s)": [2.07], "F4–Mo(s)": [2.08], "F5–Mo(s)": [2.08], "N6–Mo(s)": [2.03]}, "own_bonds_Å": {"Mo1–F2": 2.13, "Mo1–F3": 1.92, "Mo1–F4": 2.05, "Mo1–F5": 2.04, "Mo1–N6": 1.85, "N6–H7": 1.03}, "bader_charge_e": -1.46, "bader_charges_e": {"Mo1": 1.86, "F2": -0.68, "F3": -0.61, "F4": -0.67, "F5": -0.67, "N6": -1.09, "H7": 0.39}, "work_function_eV": {"clean": 4.15, "with_it": 5.19}, "d_band_centre_of_the_bonded_atoms_when_clean_eV": -0.3, "largest_move_of_a_slab_atom_Å": 0.12, "wavenumbers_cm-1": "91 100 163 167 181 187 206 222 261 311 359 375 439 457 475 503 574 587 736 810 3385", "poses_and_their_eV_above_it_on_the_structures_mesh": [["Mo to 4 Mo; F to 1 Mo (×3); N to 1 Mo", 0.0], ["Mo to 4 Mo; F to 1 Mo (×3); N to 1 Mo", 0.15]], "structure_Å": "Mo1 0.00 0.00 1.73; F2 -1.51 -1.50 1.81; F3 -0.07 -0.07 3.64; F4 -1.54 1.34 1.87; F5 1.33 -1.55 1.87; N6 1.31 1.31 1.78; H7 1.78 1.77 2.57; Mo(s) 1.44 1.43 -0.25; Mo(s) -1.53 -1.52 -0.25; Mo(s) -1.50 1.39 -0.21; Mo(s) 1.38 -1.51 -0.21"}, "run_times": ["a search for a fragment's poses with the learned potential PET-MAD (115 atoms): 954 s on 16 vCPUs (AMD EPYC).", "relaxations with a learned potential, and not DFT (115 atoms): 25 s on one shared H100.", "rev-vdW-DF2 relaxation of a slab, 3 runs (108 to 115 atoms): 56 to 227 s each on 16 vCPUs (AMD EPYC, Intel Xeon).", "rev-vdW-DF2 single point on a slab, with a search for lower electronic states, 3 runs (108 to 115 atoms): 31 to 1,487 s each on 16 vCPUs (AMD EPYC, Intel Xeon).", "r²SCAN+rVV10 single point on a slab, with a search for lower electronic states, 2 runs (108 to 115 atoms): 227 to 816 s each on 16 vCPUs (AMD EPYC, Intel Xeon).", "optB88-vdW single point on a slab, with a search for lower electronic states, 2 runs (108 to 115 atoms): 95 to 222 s each on 16 vCPUs (Intel Xeon).", "RPBE single point on a slab, with a search for lower electronic states, 2 runs (108 to 115 atoms): 61 to 122 s each on 16 vCPUs (AMD EPYC, Intel Xeon).", "rev-vdW-DF2 force constants of an adsorbate by finite differences in the DFT code, 2 runs (115 atoms): 536 to 1,009 s each on 16 vCPUs (AMD EPYC, Intel Xeon)."]}